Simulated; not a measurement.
{"formula": "La5Sc4Ag4", "space_group": "I4/m", "property": "Bader charges", "method": {"name": "r²SCAN, with Bader's analysis of the density", "program": "our DFT code", "known_error": "In our tests on over 100 crystals, our DFT code's and VASP's mean charges of an element differed by 0.01 e in the median, and by about 0.3 e at most, in perchlorates, where our DFT code's match a calculation with all the electrons."}, "notes": ["Sites are numbered by element in the order of the structure's list, and are given only where an element's atoms differ by 0.05 e or more.", "A Bader charge is not an oxidation state: in a salt it's usually smaller, and in an alloy it also counts how the atoms share the space.", "Our own script averages the atoms' charges, and gives any maximum of the density on a bond between two like atoms of a non-metal or metalloid to those atoms.", "Electrons between the atoms, as in an electride, count as an atom's unless the density has a maximum there."], "caution": "The crystal's structure or ground state is in some doubt; see the notes after the results.", "values": {"mean_charges_e": {"La": 0.96, "Sc": 0.92, "Ag": -2.05}, "charges_of_unlike_sites_e": {"La1": 0.66, "La2": 1.03}, "mean_basin_volumes_Å3": {"La": 29.2, "Sc": 18.0, "Ag": 36.1}, "electrons_outside_the_atoms_per_formula_unit": 0.3}, "structure": {"cell": {"a": 12.087, "c": 4.997}, "sites": [["La", "2a", 0, 0, 0], ["La", "8h", 0.3023, 0.3728, 0], ["Sc", "8h", 0.0954, 0.5864, 0], ["Ag", "8h", 0.0717, 0.2576, 0]], "relaxed_in": "r²SCAN", "starting_structure": "a calculated one from the Alexandria database"}, "ground_state": {"method": "r²SCAN", "program": "our DFT code", "energy_above_hull_meV_per_atom": 48, "magnetic_order": "ferromagnetic"}, "notes_on_the_results": {"notes": ["The density has maxima away from the nuclei, whose 0.30 electrons per formula unit belong to no atom.", "The remaining notes are on the crystal's structure and ground state.", "DFT often gives a metal weak moments that the real one lacks, so this one's may not be real."]}, "run_times": {"this_property": ["Our DFT code, r²SCAN single point with Bader charges (13 atoms, 320 k-points, spin-polarised): 6.9 min on 16 vCPUs (AMD EPYC)."]}}